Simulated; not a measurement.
{"formula": "Y3Sc2Al3O12", "space_group": "Ia-3d", "property": "relaxed structure and ground state", "method": {"name": "PBEsol", "program": "dft", "in_general": "The crystal is relaxed with density functional theory in a plane-wave PAW code, using PBEsol, a GGA functional, with spin. DFT starts from a learned potential's guess (PET-MAD or PET-OMat) where that lies near the starting structure, and from the starting structure too where the guess goes far. A few collinear magnetic orders are tried wherever a moment survives, and the relaxation keeps the starting symmetry unless such an order lowers it. All this is at 0 K, for perfectly ordered crystals, without zero-point energy, spin–orbit coupling, a Hubbard U or long-range dispersion forces."}, "structure": {"cell": {"a": 12.29}, "sites": [["Y", "24c", 0.125, 0, 0.25], ["Sc", "16a", 0, 0, 0], ["Al", "24d", 0.375, 0, 0.25], ["O", "96h", 0.0308, 0.0575, 0.6566]], "relaxed_in": "PBEsol", "starting_structure": "a calculated one from the Materials Project", "before_relaxation": {"space_group": "Ia-3d", "cell": {"a": 12.447}, "sites": [["Y", "24c", 0.125, 0, 0.25], ["Sc", "16a", 0, 0, 0], ["Al", "24d", 0.375, 0, 0.25], ["O", "96h", 0.0313, 0.0565, 0.6568]]}}, "values": {"volume_Å3_per_atom": 11.6, "density_g_per_cm3": 4.5, "formation_energy_eV_per_atom": -3.472, "band_gap_eV": 4.39, "least_direct_gap_eV": 4.39, "magnetic_order": "none"}, "notes_on_the_results": {"notes": ["Relaxed Y₃Sc₂Al₃O₁₂: space group Ia-3d, 80 atoms in the primitive cell, 11.60 Å³ per atom, 4.50 g/cm³", "Neighbours: Y has 8 O (4 at 2.34 and 4 at 2.43 Å). Sc has 6 O at 2.08 Å [ScO₆ octahedron, angles 85 to 95°]. Al has 4 O at 1.78 Å [AlO₄ tetrahedron, angles 99 to 115°]. O has 1 Al at 1.78 Å, 1 Sc at 2.08 Å (Al–O–Sc 125°) and 2 Y at 2.34 and 2.43 Å. The shortest Y–Al distance is 3.07 Å, Y–Sc 3.44 Å, Sc–Al 3.44 Å, Y–Y 3.76 Å and Al–Al 3.76 Å.", "Formation energy: −3.472 eV per atom, from hcp Y (space group P6_3/mmc), hcp Sc (space group P6_3/mmc), fcc Al (space group Fm-3m) and O₂ molecules.", "Magnetism: no moments survive from a start with parallel spins.", "Band gap (PBEsol): 4.39 eV, direct, at Γ."]}, "run_times": {"this_calculation": ["The learned potential PET-MAD, first guess at the structure, which DFT may not use (80 atoms): 20 s on 4 vCPUs (AMD EPYC).", "PBEsol single point, 2 runs (80 atoms): 13 s (4×4×4 k-mesh) and 16 s (3×3×3 k-mesh, spin-polarised) on 16 vCPUs (AMD EPYC).", "PBEsol relaxation (80 atoms, 3×3×3 k-mesh, 5 steps): 23 s on 16 vCPUs (AMD EPYC).", "PBEsol single point with band energies, 2 runs (80 atoms, 3×3×3 k-mesh): 9 s (bands at 2 k-points) and 12 s (bands at 8 k-points) on 16 vCPUs (AMD EPYC).", "Together these used 21 vCPU-minutes."]}}